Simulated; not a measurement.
{"formula": "CsHoCdTe3", "space_group": "Cmcm", "property": "point defect", "of": {"defect": "Ho vacancy"}, "method": {"name": "HSE06 supercell at one k-point, with the atoms held where r²SCAN+rVV10 left them after a search in PBEsol, and corrected for its size", "program": "VASP 6.6.1, with our DFT code for the band gap and the permittivities, and pydefect 0.10.1 for the correction", "known_error": "This sort of defect wasn't checked systematically, but donors' levels deeper than 0.1 eV were 0.3 eV from measured ones on average, and anion vacancies' 0.5 eV; it binds localised holes less deeply than our study in r²SCAN, by up to 2 eV in the widest gaps."}, "notes": ["Charges from +1 to −3 were calculated, in a supercell of 48 atoms whose images lie 10.7 Å apart. There, at one mean-value k-point, away from Γ, VASP relaxed 32 defect structures with PBEsol, and then, with r²SCAN+rVV10, the best at each charge that the defect held. A relaxation stops, often at its first step in the second functional, once it is predicted to gain under 4 meV more in the first or 8 meV in the second, and that gain is counted. One that runs out of steps may have up to 50 meV left. The size correction (after Kumagai and Oba) uses a static permittivity of 7.3 to 14.3 by axis.", "At a charge of −1 or above, the vacancy's holes can bond the anions around it in many ways. So further starting structures brought those anions together, or moved one towards the empty site. The most promising new structures, if any, were also relaxed in r²SCAN+rVV10, and count where it finds them clearly lower. A still lower one isn't ruled out.", "The remaining notes are on the crystal's structure and ground state.", "Ho is calculated as trivalent, with its 4f electrons held in the core, so their moment and levels are left out. Its PAW file is pslibrary's, regenerated with an added f projector that was set by agreement with VASP.", "The gap in r²SCAN+rVV10 is typically 20 to 30% too narrow, by our tests.", "With spin–orbit coupling a gap in r²SCAN+rVV10 is usually too narrow, so it needn't be nearer the real one than the gap without.", "The ground state's values with spin–orbit coupling are our DFT code's without it, plus the changes that VASP finds in r²SCAN, since our DFT code can't add it with our PAW files that hold 4f electrons in the core."], "caution": "Some of these results are doubtful; see the notes after them.", "structure": {"cell": {"a": 4.476, "b": 16.729, "c": 11.731}, "sites": [["Cs", "4c", 0, 0.2512, 0.25], ["Ho", "4a", 0, 0, 0], ["Cd", "4c", 0, 0.5414, 0.25], ["Te", "4c", 0, 0.936, 0.25], ["Te", "8f", 0, 0.3758, 0.5442]], "relaxed_in": "r²SCAN+rVV10", "starting_structure": "a measured one from the Crystallography Open Database"}, "values": {"host_band_gap_eV": 2.19, "stable_charges": null, "transition_levels": [{"charges": "+1/-1", "above_valence_band_eV": null, "below_conduction_band_eV": null}, {"charges": "-1/-3", "above_valence_band_eV": 1.04, "below_conduction_band_eV": 1.16}]}, "ground_state": {"method": "r²SCAN+rVV10", "program": "our DFT code", "energy_above_hull_meV_per_atom": 0, "magnetic_order_without_4f_moments": "none"}, "notes_on_the_results": {"notes": ["VASP then ran HSE06 on five of the defect's structures and on the perfect cell, with the atoms held. Those are the states that were stable in r²SCAN or might become so, and the hybrid hasn't tested any other charge. The valence-band top is the perfect cell's highest level, moved by r²SCAN's step from its k-point to the true top, and the gap of 2.2 eV is HSE06's by our DFT code. These values leave out spin–orbit coupling, which narrows the ground state's gap by 0.25 eV. The 4f electrons of Ho are held in the core, so any band edge, level or trapping that they would bring is left out.", "As the Fermi level rises through the gap, the defect's charge seems to go from +1 to −1, then −3. (+1/−1) isn't settled: at a charge of 0, its hole might trap itself in so polar a crystal, and no distortion that would trap it was calculated. Whatever that state's energy, the charges +1 and −1 cross 0.53 eV above the valence-band top and 1.66 eV below the conduction-band bottom, so the acceptor level is at least that deep. The charge of +1 may not be stable at all, since the state at a charge of 0 may lie lower. (−1/−3) lies 1.04 eV above the valence-band top and 1.16 eV below the conduction-band bottom. It takes more than one electron at once (negative U), and there the charge −2 lies 0.21 eV higher.", "Counting from the valence-band top, the study from r²SCAN+rVV10's energies, in the same gap, has (+1/−1) unsettled at 0.50 eV; (−1/−2) unsettled at 0.68 eV; (−2/−3) at 1.13 eV. That study's energy at a charge of −2 isn't plain r²SCAN's, whose self-interaction tends to spread a carrier. The trapped hole's energy is taken from its orbital, as calculated in the same structure without that carrier.", "At a charge of −3, its 6 nearest Te (at first 3.11 Å away) move about 0.2 Å outwards, and its 4 nearest Cd (at first 3.75 Å away) move about 0.2 Å inwards. At a charge of −1, its 6 nearest Te (at first 3.11 Å away) move by up to 0.3 Å outwards and 0.7 Å inwards, and its 4 nearest Cd (at first 3.75 Å away) move by up to 0.2 Å inwards, and two Te have formed a bond of 2.77 Å. At a charge of +1, one Te atom nearby moves 2.6 Å, into the empty site, and then has 4 Te at 3.02 to 3.11 Å and 2 Cd at 3.29 to 3.61 Å.", "With self-interaction taken out, the study in r²SCAN traps a hole 1.13 eV from the valence-band top, at a charge of −2. Methods can differ by half an eV or more on such a carrier, even on one structure.", "No charge more positive than +1 was calculated, though one was stable low in the gap for most such vacancies that we took further, so a level may be missing. At a charge of +1 it has in effect become Te on Ho's site beside a vacancy of Te. No barrier to that change was calculated, so a plain vacancy may persist, with other levels. Only the nearest neighbours are listed, so longer bonds may be left out.", "The remaining notes are on the crystal's structure and ground state.", "The ground state's band edges weren't searched for again with spin–orbit coupling, so its gap with that may be too wide."]}, "run_times": {"this_property": ["Our DFT code, r²SCAN single point, 2 runs (12 atoms): 14 s (24 k-points) and 29 s (120 k-points) on 4 vCPUs (Intel Xeon).", "Our DFT code, r²SCAN single point with band energies (12 atoms, 24 k-points, bands at 48 k-points): 6 s on 16 vCPUs (AMD EPYC).", "Our DFT code, r²SCAN single point with band energies, 2 runs (12 atoms): 20 s (24 k-points, bands at 8 k-points) and 31 s (81 k-points, bands at 4 k-points) on 4 vCPUs (Intel Xeon).", "Our DFT code, HSE06 single point with band energies (12 atoms, 24 k-points, bands at 1 k-point): 2.5 min on 16 vCPUs (AMD EPYC).", "Our DFT code, r²SCAN DFPT Γ-point phonons, permittivity and Born charges with their ground state (12 atoms, 48 k-points, 256-point k-mesh for the field's response in a reduced basis): 9.7 min on 16 vCPUs (AMD EPYC).", "pydefect, finite-size charge corrections, 51 runs: 2 to 7 s each on 4 vCPUs, summing to 2.3 min.", "Its runs, timed or not, include those on the perfect crystal, and the semilocal search for the defect's structures."]}}